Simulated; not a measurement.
{"formula": "Au3Ge2Sb2", "space_group": "C2/m", "property": "optical response and colour of a metal", "method": {"name": "r²SCAN", "program": "dft", "known_error": "In our tests on 21 metals, its reflectance near 633 nm missed the measured one by 4 percentage points in the median, but by 19 to 28 in copper, TiN and AuAl₂, and in an earlier test by 38 in VN."}, "notes": ["The spectrum is that of independent particles, without local fields or spin–orbit coupling. The free electrons' damping isn't calculated, but taken as 0.1 eV. The transitions between bands are smeared by 0.1 eV, and their lifetimes, which would smooth peaks and dips, are left out.", "A reflectance is a flat surface's at normal incidence, and the colour is that of its mirror reflection in daylight. They and ε are means over polarisations. The film is free-standing and has that mean ε, and the sunlight is AM1.5G. The sphere is far smaller than the wavelength, and a value for a range is a mean over photon energy.", "r²SCAN puts the filled d bands of Au too high, so any transitions from them begin too low, in a true metal by some tenths of an eV.", "The lowest plasmon is taken as the first energy at which ε₁ rises through zero with an ε₂ under 2, or under 5 if that zero is sharp. The strongest peak of energy loss can lie far higher. Over 8 eV ε₁ often grazes zero, so the plasmon can be many eV wide, and another zero could have counted. Its energy hasn't been tested against measurement."], "structure": {"cell": {"a": 12.969, "b": 4.334, "c": 5.672, "beta": 90.13}, "sites": [["Au", "2a", 0, 0, 0], ["Au", "4i", 0.3185, 0, 0.5253], ["Ge", "4i", 0.0885, 0, 0.413], ["Sb", "4i", 0.3649, 0, 0.0298]], "relaxed_in": "r²SCAN", "starting_structure": "a calculated one from the Alexandria database"}, "values": {"unscreened_plasma_energy_of_free_electrons_eV": 5.95, "least_unscreened_plasma_energy_over_polarisations_eV": 4.16, "polarisation_of_plasmon_and_onset": "in the direction in which the crystal conducts best", "lowest_plasmon_eV": 12.22, "interband_onset_eV": null, "reflectance_percent": {"450 nm": 65, "550 nm": 69, "633 nm": 69, "650 nm": 69}, "permittivity_at_633_nm": {"ε1": -14, "ε2": 25}, "interband_ε2": {"0.5 eV": 74, "0.75 eV": 59, "1 eV": 41, "1.25 eV": 34, "1.5 eV": 30, "2 eV": 23, "3 eV": 13, "5 eV": 6.1}, "plasmonic_quality_−ε1/ε2_at_633_nm": 0.56, "colour_CIELAB": {"L*": 86, "a*": 0, "b*": 2, "C*": 2}, "sunlight_absorbed_by_an_opaque_piece_percent": 29, "daylight_through_a_10_nm_film_percent": 19, "width_of_hyperbolic_range_eV": 0.0, "absorption_of_a_small_sphere_in_water_um2_per_um3": {"400 to 700 nm": 12, "700 to 1350 nm": 3.6}, "mean_interband_ε2_from_800_to_2500_nm": 45}, "ground_state": {"method": "r²SCAN", "program": "dft", "energy_above_hull_meV_per_atom": 90, "magnetic_order": "none"}, "notes_on_the_results": {"notes": ["The free electrons' plasma energy is 5.95 eV (7.5 along c, 5.7 along b and 4.2 along a). The plasmon is given for light polarised in the direction in which the crystal conducts best. With the transitions between bands, the lowest plasmon lies at 12.22 eV, where that polarisation's ε₁ rises through zero and ε₂, with the free electrons' part, is 1.4.", "For light polarised in the direction in which the crystal conducts best, the ε₂ of the transitions between bands is already over 1 at 0.3 eV, the lowest energy that is looked at, so no onset is given. A clear window, in which it stays under 1 just above the plasmon, is looked for only where the plasmon lies under 5 eV.", "At 633 nm, by axis, ε is −26 + 23i along c, −13 + 25i along b and −2.3 + 26i nearly perpendicular to the bc plane. Depending on the polarisation, the reflectance runs from 60 to 79%, a contrast of 19 points.", "The absorption of a small sphere of it in water has no strong, clear peak between 0.5 and 5 eV, but rises to 91 μm² per μm³ by 5 eV. The sphere's plasmon needs ε₁ near −3.5 and a small ε₂.", "From 1.39 eV to 1.70 eV, ε₁ is negative for one polarisation and positive for another. But to count as hyperbolic it has to be larger in size than ε₂ in both, and no such range is 0.05 eV wide. Within that stretch it comes nearest at 1.56 eV, where ε is −26 + 35i at 6° from c and 1.3 + 29i nearly perpendicular to the bc plane.", "The remaining notes are on the crystal's structure and ground state.", "The crystal's relaxation began in space group P-1 with 7 atoms in the primitive cell, and ended within 0.03 Å of the higher symmetry of space group C2/m."]}, "run_times": {"this_property": ["r²SCAN single point with independent-particle optics (7 atoms, 432 k-points, 216-point k-mesh for the optics, 106 bands, k·p interpolation between the k-points): 48 s on 16 vCPUs (AMD EPYC)."]}}